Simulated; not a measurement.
{"formula": "PuO(CO3)", "space_group": "P6_3/mmc", "property": "orbital make-up of the electronic states", "method": {"name": "r²SCAN+U (U = 1 eV on Pu), with Löwdin's projections of the states", "program": "dft", "known_error": "We haven't tested it with a U on an f shell, and without a U another choice of orbitals often changes a share by 10 to 60% of itself, and typically moves a centre by 0.1 eV, or by 0.3 for an early metal's d and 0.7 for a metal's p."}, "notes": ["The DFT code projects the states on free atoms' orbitals, made orthogonal by Löwdin's method, and our own script averages over energy, so counts and shares are approximate.", "A shell's centre is the mean energy of the middle 80% of its filled states, over all its element's atoms, and its marks are the means around their 10% and 90% points. Its count includes its share of the bonds, so a formally empty shell has one too.", "What a shell has below the lowest energy that is counted, as in the 2s bands of N, O and F, is left out, so its count can be short.", "Energies are from the valence-band top, and states are counted down to −12 eV. A shell may have gaps between its marks, so its centre is a mean and needn't be a level. Weight in a distant band can pull a mark far out, and the centre too.", "The U lowers the filled states of the shell that it acts on and raises the empty ones, so these figures depend on its size.", "In reality the 5f states of Pu are much changed by spin–orbit coupling and by correlation, which are left out, so their figures are only a rough guide.", "The shares of the highest filled and the lowest empty state are means over any states that are degenerate with them. Those within 0.3 eV can differ, since a flatter band nearby can outweigh that state.", "The rest of the states lies in shells that aren't named, such as most elements' outer s, or in no orbital, as between the atoms. Most metals' empty p shells aren't projected on, so their neighbours' counts and shares take in part of that weight.", "The d shell of Pu is wide enough to take in part of the neighbours' states, so its weight in the filled states can be too high.", "The remaining notes are on the crystal's structure and ground state.", "With spin–orbit coupling a gap in r²SCAN+U is usually too narrow, so it needn't be nearer the real one than the gap without.", "r²SCAN+U can choose the wrong magnetic order, or give one to a crystal that really has none."], "caution": "The crystal's structure or ground state is in some doubt; see the notes after the results.", "structure": {"cell": {"a": 5.003, "c": 8.261}, "sites": [["Pu", "2b", 0, 0, 0.25], ["C", "2c", "1/3", "2/3", 0.25], ["O", "2a", 0, 0, 0], ["O", "6h", 0.4811, 0.9622, 0.25]], "relaxed_in": "r²SCAN+U (U = 1 eV on Pu)", "starting_structure": "a calculated one from the Alexandria database"}, "values": {"filled_shells": {"Pu 6d": {"electrons_per_atom": 1.3, "centre_eV": -3.99, "lower_mark_eV": -7.5, "upper_mark_eV": -2.3}, "Pu 5f": {"electrons_per_atom": 4.8, "centre_eV": -1.37, "lower_mark_eV": -3.1, "upper_mark_eV": -0.3}, "C 2p": {"electrons_per_atom": 1.4, "centre_eV": -6.86, "lower_mark_eV": -7.4, "upper_mark_eV": -6.5}, "O 2p": {"electrons_per_atom": 4.6, "centre_eV": -3.72, "lower_mark_eV": -7.5, "upper_mark_eV": -2.1}}, "shares_within_0.3_eV_of_the_valence_band_top_percent": {"Pu 5f": 72, "O 2p": 24, "Pu 6d": 1, "the rest": 2}, "shares_within_0.3_eV_of_the_conduction_band_bottom_percent": {"Pu 5f": 89, "O 2p": 6, "Pu 6d": 2, "the rest": 3}, "shares_of_the_highest_filled_state_percent": {"Pu 5f": 80, "O 2p": 17, "the rest": 3}, "shares_of_the_lowest_empty_state_percent": {"Pu 5f": 95, "O 2p": 1, "the rest": 4}}, "ground_state": {"method": "r²SCAN+U", "program": "dft", "energy_above_hull_meV_per_atom": 36, "magnetic_order": "antiferromagnetic"}, "notes_on_the_results": {"notes": ["The remaining notes are on the crystal's structure and ground state.", "The ground state's moments on plutonium are the spins alone, without the orbital moments that spin–orbit coupling brings. The real moments on plutonium, and their order, may be quite different, or they may vanish.", "An order of the f orbitals strains the crystal by up to 0.3%, which is averaged out in the structure that is given.", "The electrons with a U may settle in several states, and this is the lowest that a search found in this cell."]}, "run_times": {"this_property": ["r²SCAN+U single point with density of states (24 atoms, 45 k-points, 539-point k-mesh for the density of states, spin-polarised): 4.3 min on 16 vCPUs (Intel Xeon)."]}}